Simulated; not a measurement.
{"formula": "Mn2Te3", "space_group": "P2_1/m", "property": "electric field gradients and quadrupole couplings", "method": {"name": "r²SCAN", "program": "dft", "known_error": "In our tests on 74 crystals, none a known magnet or with a U, 83 quadrupole couplings lay typically 10% from the measured ones, but small ones can be far off, and in four salts with nearly degenerate d orbitals Fe's Mössbauer splittings were mostly 1.6 to 3 times too large."}, "notes": ["The gradients are for atoms at rest. Vzz is the tensor's principal value of largest size. A coupling is the size of eQVzz/h, for the isotope's tabulated quadrupole moment Q (Stone, IAEA, INDC(NDS)-0833, 2021). A site's number counts its element's sites in the structure's order.", "Spin–orbit coupling is left out, which can move the gradients at and beside Te. In our tests it moved some heavy elements' by next to nothing, and Bi's in Bi₂Se₃ by over half.", "The gradients are those of the magnetic state, whose order, uneven filling of the orbitals or slight distortion can give a site a gradient or an asymmetry that the structure's symmetry forbids. Where it makes a site's atoms differ, the largest is given. An NQR line leaves out the hyperfine field of that order, which would split it.", "The remaining notes are on the crystal's structure and ground state.", "r²SCAN can give a metal moments that are too large, or that the real one lacks, and can choose the wrong order.", "r²SCAN's large moments on Mn made several metals' volumes over 5% too large in our tests."], "caution": "Some of these results are doubtful; see the notes after them.", "structure": {"cell": {"a": 7.048, "b": 4.053, "c": 9.617, "beta": 103.12}, "sites": [["Mn", "2e", 0.1399, 0.25, 0.157], ["Mn", "2e", 0.275, 0.25, 0.5125], ["Te", "2e", 0.5243, 0.25, 0.32], ["Te", "2e", 0.7635, 0.25, 1.0067], ["Te", "2e", 0.9613, 0.25, 0.6555]], "relaxed_in": "r²SCAN", "starting_structure": "a calculated one from the Alexandria database"}, "values": {"sites": {"Mn1": {"Vzz_1e21_V_per_m2": -1.09, "asymmetry": 0.74, "Vzz_axis": "at 18° to its shortest bond (to Te)", "isotope": "55Mn", "quadrupole_coupling_size_MHz": 8.72, "highest_NQR_line_MHz": 2.41}, "Mn2": {"Vzz_1e21_V_per_m2": 0.09, "asymmetry": 0.25, "Vzz_axis": "at 62° to its shortest bond (to Te)", "isotope": "55Mn", "quadrupole_coupling_size_MHz": 0.736, "highest_NQR_line_MHz": 0.218}, "Te1": {"Vzz_1e21_V_per_m2": 10.7, "asymmetry": 0.28}, "Te2": {"Vzz_1e21_V_per_m2": -3.66, "asymmetry": 0.87}, "Te3": {"Vzz_1e21_V_per_m2": -12.7, "asymmetry": 0.1}}}, "ground_state": {"method": "r²SCAN", "program": "dft", "energy_above_hull_meV_per_atom": 38, "magnetic_order": "ferromagnetic"}, "notes_on_the_results": {"notes": ["At Mn2, a coarser mesh of k-points changes the gradient by 9%.", "By Löwdin's projections, Mn1's d orbitals hold 5.43 electrons, and dxy + dx²−y² − (dxz + dyz)/2 − dz² is 0.00, with z along the axis of Vzz; Mn2's d orbitals hold 5.41 electrons, and dxy + dx²−y² − (dxz + dyz)/2 − dz² is +0.01, with z along the axis of Vzz. These counts move charge from anions to cations, so they compare only between sites with like neighbours, and to about 0.03 electron. A positive imbalance makes Vzz more positive, but uneven p orbitals, which aren't counted, often outweigh it.", "At Te1, Te2 and Te3, a coarser mesh of k-points may change the gradient by up to a quarter, or by 0.04 × 10²¹ V/m² where it is small.", "Where the asymmetry is near 1, Vzz's sign and axis say little.", "The remaining notes are on the crystal's structure and ground state.", "Another structure of this formula, one built by analogy with a form of Cr₂Te₃, in space group P-31c, lies 8 meV per atom below the crystal."]}, "run_times": {"this_property": ["r²SCAN single point with electric field gradients, 2 runs (10 atoms, spin-polarised): 87 s (700 k-points) and 2.5 min (1,540 k-points) on 16 vCPUs (AMD EPYC).", "r²SCAN single point (10 atoms, 336 k-points, spin-polarised): 56 s on 16 vCPUs (AMD EPYC).", "Together these used 79 vCPU-minutes."]}}